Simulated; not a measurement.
{"formula": "K2Cu3PdF12", "space_group": "C2", "property": "orbital make-up of the electronic states", "method": {"name": "r²SCAN+U (U = 3 eV on Cu), with Löwdin's projections of the states", "program": "our DFT code", "known_error": "In our tests on eleven compounds of Cr to Ni, VASP's U, which acts on other orbitals than our DFT code's, gave the d states 1 to 9 points more of the valence edge, in one made the lowest empty state another band's, and moved the d states' centre up by up to 0.4 eV and the anion's p down by up to 0.6 in the five where those were compared, while another choice of orbitals often changes a share by 10 to 60% of itself."}, "notes": ["Our DFT code projects the states on free atoms' orbitals, made orthogonal by Löwdin's method, and our own script averages over energy, so counts and shares are approximate.", "A shell's centre is the mean energy of the middle 80% of its filled states, over all its element's atoms, and its marks are the means around their 10% and 90% points. Its count includes its share of the bonds, so a formally empty shell has one too.", "What a shell has below the lowest energy that is counted, as in the 2s bands of N, O and F, is left out, so its count can be short.", "Energies are from the valence-band top, and states are counted down to −12 eV, or −17 for K 3p. A shell may have gaps between its marks, so its centre is a mean and needn't be a level. Weight in a distant band can pull a mark far out, and the centre too.", "The U lowers the filled states of the shell that it acts on and raises the empty ones, so these figures depend on its size.", "The shares of the highest filled and the lowest empty state are means over any states that are degenerate with them. Those within 0.3 eV can differ, since a flatter band nearby can outweigh that state.", "The rest of the states lies in shells that aren't named, such as most elements' outer s, or in no orbital, as between the atoms. Most metals' empty p shells aren't projected on, so their neighbours' counts and shares take in part of that weight.", "The remaining notes are on the crystal's structure and ground state.", "In our tests on five chlorides and bromides, the gap in r²SCAN with a U was up to 1.5 eV too narrow. We have tested no fluoride, whose gap may be several eV too narrow.", "r²SCAN+U can choose the wrong magnetic order, or give one to a crystal that really has none.", "Where Cu is beyond divalent, the gap and the moments can be false: r²SCAN with a U gave both to LaCuO₃, whose films are paramagnetic metals (Wang et al., arXiv:2504.07369, 2025)."], "caution": "The crystal's structure or ground state is in some doubt; see the notes after the results.", "structure": {"cell": {"a": 12.058, "b": 6.96, "c": 7.71, "beta": 121.23}, "sites": [["K", "4c", 0.0925, 0, 0.304], ["Cu", "2a", 0, 0.541, 0], ["Cu", "4c", 0.248, 0.2984, 0.001], ["Pd", "2b", 0, 0.5606, 0.5], ["F", "4c", 0.0804, 0.5655, 0.3407], ["F", "4c", 0.1162, 0.7626, 0.6605], ["F", "4c", 0.1197, 0.3633, 0.6657], ["F", "4c", 0.1213, 0.7441, 0.0606], ["F", "4c", 0.1243, 0.3422, 0.079], ["F", "4c", 0.1768, 0.0479, 0.9297]], "relaxed_in": "r²SCAN+U (U = 3 eV on Cu)", "starting_structure": "a calculated one from the Alexandria database"}, "values": {"filled_shells": {"K 3p": {"electrons_per_atom": 6.0, "centre_eV": -11.24, "lower_mark_eV": -11.3, "upper_mark_eV": -11.2}, "Cu 3d": {"electrons_per_atom": 9.1, "centre_eV": -2.56, "lower_mark_eV": -5.1, "upper_mark_eV": -0.6}, "Pd 4d": {"electrons_per_atom": 7.6, "centre_eV": -3.5, "lower_mark_eV": -6.1, "upper_mark_eV": -0.5}, "F 2p": {"electrons_per_atom": 5.7, "centre_eV": -2.9, "lower_mark_eV": -5.3, "upper_mark_eV": -0.9}}, "shares_within_0.3_eV_of_the_valence_band_top_percent": {"Cu 3d": 48, "F 2p": 39, "Pd 4d": 9, "the rest": 3}, "shares_within_0.3_eV_of_the_conduction_band_bottom_percent": {"Pd 4d": 49, "F 2p": 44, "Cu 3d": 2, "the rest": 5}, "shares_of_the_highest_filled_state_percent": {"Cu 3d": 46, "F 2p": 38, "Pd 4d": 12, "the rest": 3}, "shares_of_the_lowest_empty_state_percent": {"Pd 4d": 50, "F 2p": 43, "Cu 3d": 1, "the rest": 6}}, "ground_state": {"method": "r²SCAN+U", "program": "our DFT code", "energy_above_hull_meV_per_atom": 38, "magnetic_order": "antiferromagnetic"}, "notes_on_the_results": {"notes": ["The highest energy at which K 3p holds most of the states is −11.21 eV, and the next band begins 4.80 eV above that.", "The remaining notes are on the crystal's structure and ground state.", "The crystal's relaxation began in space group R-3m with 18 atoms in the primitive cell, and didn't keep that symmetry.", "The electrons with a U may settle in several states, and this is the lowest that a search found in this cell."]}, "run_times": {"this_property": ["Our DFT code, r²SCAN+U single point with density of states (36 atoms, 48 k-points, 384-point k-mesh for the density of states, spin-polarised): 8.8 min on 16 vCPUs (Intel Xeon)."]}}